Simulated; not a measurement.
{"formula": "Ba2Mg3AgGe4", "space_group": "P-4m2", "property": "electric field gradients and quadrupole couplings", "method": {"name": "r²SCAN", "program": "dft", "known_error": "In our tests on 74 crystals, 83 quadrupole couplings of various elements lay typically 10% from the measured ones, and within 25% four times in five, though small ones can be far off."}, "notes": ["The gradients are for atoms at rest. Vzz is the tensor's principal value of largest size. A coupling is the size of eQVzz/h, for the isotope's tabulated quadrupole moment Q (Stone, IAEA, INDC(NDS)-0833, 2021). A site's number counts its element's sites in the structure's order."], "caution": "Some of these results are doubtful; see the notes after them.", "structure": {"cell": {"a": 4.664, "c": 11.193}, "sites": [["Ba", "2g", 0, 0.5, 0.2477], ["Mg", "1a", 0, 0, 0], ["Mg", "2g", 0, 0.5, 0.629], ["Ag", "1b", 0.5, 0.5, 0], ["Ge", "1c", 0.5, 0.5, 0.5], ["Ge", "1d", 0, 0, 0.5], ["Ge", "2g", 0, 0.5, 0.8704]], "relaxed_in": "r²SCAN", "starting_structure": "a calculated one from the Alexandria database"}, "values": {"sites": {"Ba": {"Vzz_1e21_V_per_m2": -1.83, "asymmetry": 0.91, "isotope": "137Ba", "quadrupole_coupling_size_MHz": 10.4, "highest_NQR_line_MHz": 5.9}, "Mg1": {"Vzz_1e21_V_per_m2": -0.02}, "Mg2": {"Vzz_1e21_V_per_m2": -0.64, "asymmetry": 0.03, "Vzz_axis": "along c (towards a neighbouring Ge)", "isotope": "25Mg", "quadrupole_coupling_size_MHz": 3.06, "highest_NQR_line_MHz": 0.918}, "Ag": {"Vzz_1e21_V_per_m2": 1.88, "asymmetry": 0.0}, "Ge1": {"Vzz_1e21_V_per_m2": -16.6, "asymmetry": 0.0, "isotope": "73Ge", "quadrupole_coupling_size_MHz": 78.8, "highest_NQR_line_MHz": 13.1}, "Ge2": {"Vzz_1e21_V_per_m2": -17.5, "asymmetry": 0.0, "isotope": "73Ge", "quadrupole_coupling_size_MHz": 83.1, "highest_NQR_line_MHz": 13.9}, "Ge3": {"Vzz_1e21_V_per_m2": 4.96, "asymmetry": 1.0, "isotope": "73Ge", "quadrupole_coupling_size_MHz": 23.5, "highest_NQR_line_MHz": 3.58}}}, "ground_state": {"method": "r²SCAN", "program": "dft", "energy_above_hull_meV_per_atom": 88, "magnetic_order": "none"}, "notes_on_the_results": {"notes": ["At Mg1, a coarser mesh of k-points changes the gradient by 47%.", "At Ba, Ag, Ge1, Ge2 and Ge3, a coarser mesh of k-points may change the gradient by up to a quarter, or by 0.04 × 10²¹ V/m² where it is small.", "At Mg1 the asymmetry comes out as 0.00, with Vzz along c, and 25Mg's coupling and highest NQR line as 0.076 and 0.023 MHz. Only Vzz is given as a value, and it shows only that the gradient is near zero, since in a metal so small a one may be mostly the k-mesh's noise.", "Where the asymmetry is near 1, Vzz's sign and axis say little."]}, "run_times": {"this_property": ["r²SCAN single point with electric field gradients, 2 runs (10 atoms): 14 s (1,620 k-points) and 16 s (768 k-points) on 16 vCPUs (AMD EPYC)."]}}